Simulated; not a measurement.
{"formula": "Li2CaTa2O7", "space_group": "Cmcm", "property": "electric field gradients and quadrupole couplings", "method": {"name": "r²SCAN", "program": "dft", "known_error": "In our tests on 74 crystals, 83 quadrupole couplings of various elements lay typically 10% from the measured ones, and within 25% four times in five, though small ones can be far off."}, "notes": ["The gradients are for atoms at rest. Vzz is the tensor's principal value of largest size. A coupling is the size of eQVzz/h, for the isotope's tabulated quadrupole moment Q (Stone, IAEA, INDC(NDS)-0833, 2021). A site's number counts its element's sites in the structure's order.", "Spin–orbit coupling is left out, which can move the gradients at and beside Ta. In our tests it moved some heavy elements' by next to nothing, and Bi's in Bi₂Se₃ by over half.", "The remaining notes are on the crystal's structure and ground state.", "A real form can lie above another if it is made at high pressure or temperature. DFT can also misrank two forms, as r²SCAN puts rutile above anatase, and hcp Co above bcc.", "In a wide-gap oxide of Ti, V, Nb, Ta, Mo or W, the gap in r²SCAN is typically 0 to 15% below the measured edge of absorption, by our tests."], "caution": "Some of these results are doubtful; see the notes after them.", "structure": {"cell": {"a": 18.077, "b": 5.511, "c": 5.529}, "sites": [["Li", "8e", 0.237, 0, 0], ["Ca", "4c", 0, 0.2499, 0.25], ["Ta", "8g", 0.1127, 0.7461, 0.25], ["O", "4c", 0, 0.8312, 0.25], ["O", "8e", 0.1198, 0, 0], ["O", "8e", 0.4158, 0, 0], ["O", "8g", 0.2147, 0.6961, 0.25]], "relaxed_in": "r²SCAN", "starting_structure": "a calculated one from the Materials Project"}, "values": {"sites": {"Li": {"Vzz_1e21_V_per_m2": -0.128, "asymmetry": 0.08, "Vzz_axis": "at 26° to its shortest bond (to O)", "isotope": "7Li", "quadrupole_coupling_size_MHz": 0.124, "highest_NQR_line_MHz": 0.062}, "Ca": {"Vzz_1e21_V_per_m2": -3.04, "asymmetry": 0.4, "isotope": "43Ca", "quadrupole_coupling_size_MHz": 3.0, "highest_NQR_line_MHz": 0.632}, "Ta": {"Vzz_1e21_V_per_m2": -15.5, "asymmetry": 0.24, "isotope": "181Ta", "quadrupole_coupling_size_MHz": 1188, "highest_NQR_line_MHz": 253}, "O1": {"Vzz_1e21_V_per_m2": -1.89, "asymmetry": 0.88, "isotope": "17O", "quadrupole_coupling_size_MHz": 1.17, "highest_NQR_line_MHz": 0.316}, "O2": {"Vzz_1e21_V_per_m2": 2.14, "asymmetry": 0.63, "isotope": "17O", "quadrupole_coupling_size_MHz": 1.33, "highest_NQR_line_MHz": 0.373}, "O3": {"Vzz_1e21_V_per_m2": 2.2, "asymmetry": 0.88, "isotope": "17O", "quadrupole_coupling_size_MHz": 1.36, "highest_NQR_line_MHz": 0.368}, "O4": {"Vzz_1e21_V_per_m2": -2.37, "asymmetry": 0.03, "isotope": "17O", "quadrupole_coupling_size_MHz": 1.46, "highest_NQR_line_MHz": 0.439}}}, "ground_state": {"method": "r²SCAN", "program": "dft", "energy_above_hull_meV_per_atom": 6, "magnetic_order": "none"}, "notes_on_the_results": {"notes": ["Among the atoms of Li, Vzz lies along 2 different directions.", "Where the asymmetry is near 1, Vzz's sign and axis say little.", "The remaining notes are on the crystal's structure and ground state.", "The crystal lies 6 meV per atom above another structure of this formula, one from the Materials Project in space group Pnma."]}, "run_times": {"this_property": ["r²SCAN single point with electric field gradients (24 atoms, 189 k-points): 9 s on 16 vCPUs (AMD EPYC)."]}}